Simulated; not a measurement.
{"formula": "K3NaMn2Cl9", "space_group": "P-3m1", "property": "band gap", "method": {"name": "HSE06, without phonons or spin–orbit coupling", "program": "dft", "known_error": "In our tests HSE06 and r²SCAN disagreed on which magnets are half-metals, as on Co₂MnSi and Co₂FeSi, and we have no test of one spin's gap against measurement."}, "notes": ["HSE06 exaggerates a metal's splitting of the spins, and can make a half-metal of one that really has no such gap, or no moments.", "The calculation keeps the crystal's symmetry, so it could miss a gap that needs orbitals or charges to order, or atoms to pair.", "The remaining notes are on the crystal's structure and ground state.", "r²SCAN+U+rVV10 can choose the wrong magnetic order, or give one to a crystal that really has none."], "caution": "The crystal's structure or ground state is in some doubt; see the notes after the results.", "structure": {"cell": {"a": 7.042, "c": 8.731}, "sites": [["K", "1a", 0, 0, 0], ["K", "2d", "1/3", "2/3", 0.3476], ["Na", "1b", 0, 0, 0.5], ["Mn", "2d", "1/3", "2/3", 0.8341], ["Cl", "3e", 0.5, 0, 0], ["Cl", "6i", 0.1713, 0.8287, 0.6815]], "relaxed_in": "r²SCAN+U+rVV10 (U = 1.7 eV on Mn)", "starting_structure": "a calculated one from the Alexandria database"}, "values": {"band_gap_eV": 0.0, "gap_of_one_spin_eV": 5.21, "sizes_of_the_largest_moments_within_atomic_spheres_μB": {"Mn": 4.16}}, "ground_state": {"method": "r²SCAN+U+rVV10", "program": "dft", "energy_above_hull_meV_per_atom": 32, "band_gap_eV": 0.0, "magnetic_order": "ferromagnetic", "kind_of_order_is_decided_in_this_method": false}, "notes_on_the_results": {"notes": ["It is a half-metal in HSE06: the minority spin has a gap of 5.21 eV, with the Fermi level about 1.4 eV above the gap's lower edge.", "In r²SCAN+U+rVV10 it is a half-metal too.", "The remaining notes are on the crystal's structure and ground state.", "The magnetic order is undecided, since the lowest states are too close to rank with confidence.", "The Mn ions lie on a symmetry axis and, by a rough count from the net moment, may have their d level partly filled, and no run started from a Jahn–Teller distortion that alternates from ion to ion. So r²SCAN+U+rVV10 could have missed a gap that needs such a distortion, or an order of the orbitals or charges.", "The ground state's Fermi level lies about 0.2 eV below a gap of about 3.1 eV, with 1 hole between them for every 15 atoms.", "The crystal comes out as a metal with its U, which suits insulators: a U favours moments, and an order of charges or orbitals that would open a gap can be missed."]}, "run_times": {"this_property": ["HSE06 single point with band energies, 2 runs (15 atoms, 48 k-points, spin-polarised): 35 s (bands at 1 k-point) and 97 s (bands at 5 k-points) on 16 vCPUs (Intel Xeon).", "HSE06 single point with band energies (15 atoms, 48 k-points, bands at 5 k-points, spin-polarised): 51 s on 32 vCPUs (Intel Xeon).", "PBEsol+U single point, 2 runs (15 atoms, 9 k-points, spin-polarised): 5 to 7 s each on 4 vCPUs (Intel Xeon).", "PBEsol+U search for the lowest filling of the orbitals (15 atoms, 9 k-points, spin-polarised, light settings): 6 s on 4 vCPUs (Intel Xeon).", "Together these used 64 vCPU-minutes."]}}